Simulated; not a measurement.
{"formula": "Sc3Al5O12", "space_group": "Ia-3d", "property": "effective masses", "method": {"name": "r²SCAN without spin–orbit coupling or phonons, as the bare bands' conductivity masses, averaged over each edge's carriers at 300 K", "program": "The DFT code and BoltzTraP2 26.3.1", "known_error": "We have no test on bands as narrow as its holes', whose masses depend strongly on the functional, and whose real carriers often hop as small polarons, while in our tests the electrons' masses of 12 semiconductors were 8% off HSE06's."}, "notes": ["The distance to the next band is the least at one k-point, among the states within 0.1 eV of the edge.", "The remaining notes are on the crystal's structure and ground state.", "The gap in r²SCAN is typically 20 to 30% too narrow, by our tests."], "values": {"electron_mass_mₑ": 1.9, "electron_density_of_states_mass_mₑ": 1.8, "effective_density_of_conduction_states_at_300_K_per_cm3": 5.9e+19, "conduction_bottom_at": "Γ", "distance_to_the_next_conduction_band_eV": 0.13, "hole_mass_mₑ": 4.1, "hole_density_of_states_mass_mₑ": 8.5, "effective_density_of_valence_states_at_300_K_per_cm3": 6.2e+20, "valence_top_at": "H", "distance_to_the_next_valence_band_eV": 0.0}, "structure": {"cell": {"a": 11.671}, "sites": [["Sc", "24c", 0.125, 0, 0.25], ["Al", "16a", 0, 0, 0], ["Al", "24d", 0.375, 0, 0.25], ["O", "96h", 0.0273, 0.0547, 0.6508]], "relaxed_in": "r²SCAN", "starting_structure": "a calculated one from the Alexandria database"}, "ground_state": {"method": "r²SCAN", "program": "dft", "energy_above_hull_meV_per_atom": 27, "magnetic_order": "none"}, "notes_on_the_results": {"notes": ["Two bands meet at the valence top."]}, "run_times": {"this_property": ["r²SCAN single point with band energies (80 atoms, 3×3×3 k-mesh, bands at 8 k-points): 45 s on 4 vCPUs (Intel Xeon Platinum 8488C).", "r²SCAN single point with band energies, 2 runs (80 atoms, 3×3×3 k-mesh): 4 s (bands at 49 k-points) and 4 s (bands at 52 k-points) on one H100 GPU.", "r²SCAN single point with band energies, 4 runs (80 atoms, 3×3×3 k-mesh, bands at 160 k-points): 81 s to 5.1 min each on 16 vCPUs (AMD EPYC), summing to 9.6 min.", "BoltzTraP2, band interpolation and Boltzmann transport (80 atoms, 30 bands, 81 irreducible k-points): 7 s on 4 vCPUs (AMD EPYC).", "Together these used 2.6 vCPU-hours and 7 s of an H100."]}}